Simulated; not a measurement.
{"formula": "CuTa2O6", "space_group": "Pmmm", "property": "effective masses", "method": {"name": "r²SCAN without spin–orbit coupling or phonons, as the bare bands' conductivity masses, averaged over each edge's carriers at 300 K", "program": "The DFT code and BoltzTraP2 26.3.1", "known_error": "We have no test on magnets or on bands as narrow as its holes', whose masses depend strongly on the functional, and whose real carriers often hop as small polarons."}, "notes": ["A carrier's mass is the harmonic mean over directions.", "The distance to the next band is the least at one k-point, among the states within 0.1 eV of the edge.", "A density-of-states mass is that of one band with both spins which would hold as many carriers.", "The moments are held in their order, which a real crystal may have lost at 300 K. Another order, even of nearly the same energy, can halve or double a heavy mass.", "Coordinates of k are in the reciprocal axes of the conventional cell.", "The remaining notes are on the crystal's structure and ground state.", "r²SCAN can choose the wrong magnetic order, or give one to a crystal that really has none."], "caution": "Some of these results are doubtful; see the notes after them.", "values": {"electron_mass_mₑ": 1.3, "electron_masses_by_direction_mₑ": {"along a": 0.81, "along c": 1.3, "along b": 2.4}, "electron_density_of_states_mass_mₑ": 0.79, "effective_density_of_conduction_states_at_300_K_per_cm3": 1.8e+19, "conduction_bottom_at": "zone-boundary point k = (0, 0, 0.5)", "distance_to_the_next_conduction_band_of_its_spin_eV": 0.58, "distance_to_the_conduction_bottom_of_the_other_spin_eV": 0.16, "hole_mass_mₑ": 4.1, "hole_masses_by_direction_mₑ": {"along c": 2.5, "along a": 4.6, "along b": 8.3}, "hole_density_of_states_mass_mₑ": 2.8, "effective_density_of_valence_states_at_300_K_per_cm3": 1.2e+20, "valence_top_at": "zone-boundary point k = (0.5, 0.5, 0.5)", "distance_to_the_next_valence_band_of_its_spin_eV": 0.04, "distance_to_the_valence_top_of_the_other_spin_eV": 0.06}, "structure": {"cell": {"a": 7.483, "b": 7.516, "c": 7.552}, "sites": [["Cu", "1a", 0, 0, 0], ["Cu", "1b", 0.5, 0, 0], ["Cu", "1c", 0, 0, 0.5], ["Cu", "1f", 0.5, 0.5, 0], ["Ta", "8A", 0.2522, 0.255, 0.2535], ["O", "4u", 0, 0.1876, 0.1817], ["O", "4v", 0.5, 0.2874, 0.3104], ["O", "4w", 0.3118, 0, 0.1828], ["O", "4x", 0.1948, 0.5, 0.2932], ["O", "4y", 0.3131, 0.3164, 0], ["O", "4z", 0.1873, 0.1811, 0.5]], "relaxed_in": "r²SCAN", "starting_structure": "a calculated one from the Open Quantum Materials Database"}, "ground_state": {"method": "r²SCAN", "program": "dft", "energy_above_hull_meV_per_atom": 2, "magnetic_order": "ferrimagnetic", "kind_of_order_is_decided_in_this_method": false}, "notes_on_the_results": {"notes": ["The gap of these bands, 1.02 eV, is well under HSE06's, 3.14, but HSE06 can overstate the gaps of such compounds, so either may be the nearer.", "The remaining notes are on the crystal's structure and ground state.", "The magnetic order is undecided, since the lowest states are too close to rank with confidence. Its opposed Cu moments are equal, as in an antiferromagnet, and it counts as ferrimagnetic only because no symmetry relates their sites.", "Without a U, the gap in r²SCAN of a compound with moments on an open d shell can be several times too narrow."]}, "run_times": {"this_property": ["r²SCAN single point with band energies, 7 runs (36 atoms, 128 k-points, spin-polarised): from 48 s (bands at 35 k-points) to 2.0 min (bands at 160 k-points) on 16 vCPUs (AMD EPYC), summing to 11 min.", "BoltzTraP2, band interpolation and Boltzmann transport (36 atoms, 11 bands, 438 irreducible k-points): 5 s on 4 vCPUs (AMD EPYC).", "Together these used 2.8 vCPU-hours."]}}